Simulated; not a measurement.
{"formula": "SrCaBr4", "space_group": "P2/m", "property": "electric field gradients and quadrupole couplings", "method": {"name": "r²SCAN+rVV10", "program": "dft", "known_error": "In our tests on 74 crystals, 83 quadrupole couplings of various elements lay typically 10% from the measured ones, and within 25% four times in five, though small ones can be far off."}, "notes": ["The gradients are for atoms at rest. Vzz is the tensor's principal value of largest size. A coupling is the size of eQVzz/h, for the isotope's tabulated quadrupole moment Q (Stone, IAEA, INDC(NDS)-0833, 2021). A site's number counts its element's sites in the structure's order.", "The remaining notes are on the crystal's structure and ground state.", "The gap of a halide in r²SCAN+rVV10 is typically 25 to 35% too narrow, by our tests."], "caution": "Some of these results are doubtful; see the notes after them.", "values": {"sites": {"Sr": {"Vzz_1e21_V_per_m2": 3.31, "asymmetry": 0.26, "isotope": "87Sr", "quadrupole_coupling_size_MHz": 24.4, "highest_NQR_line_MHz": 4.04}, "Ca": {"Vzz_1e21_V_per_m2": 1.15, "asymmetry": 0.17, "isotope": "43Ca", "quadrupole_coupling_size_MHz": 1.14, "highest_NQR_line_MHz": 0.243}, "Br1": {"Vzz_1e21_V_per_m2": -3.77, "asymmetry": 0.9, "Vzz_axis": "at 65° to its shortest bond (to Ca)", "isotope": "79Br", "quadrupole_coupling_size_MHz": 28.1, "highest_NQR_line_MHz": 15.9}, "Br2": {"Vzz_1e21_V_per_m2": 3.05, "asymmetry": 0.56, "Vzz_axis": "at 24° to its shortest bond (to Ca)", "isotope": "79Br", "quadrupole_coupling_size_MHz": 22.7, "highest_NQR_line_MHz": 11.9}}}, "structure": {"cell": {"a": 6.597, "b": 4.405, "c": 7.657, "beta": 112.59}, "sites": [["Sr", "1a", 0, 0, 0], ["Ca", "1f", 0, 0.5, 0.5], ["Br", "2m", 0.2518, 0, 0.7374], ["Br", "2n", 0.2533, 0.5, 0.265]], "relaxed_in": "r²SCAN+rVV10", "starting_structure": "a calculated one from the Alexandria database"}, "ground_state": {"method": "r²SCAN+rVV10", "program": "dft", "energy_above_hull_meV_per_atom": 35, "magnetic_order": "none"}, "notes_on_the_results": {"notes": ["By Löwdin's projections, Br1's p orbital along the axis of Vzz holds 1.84 electrons, and the two across it 1.82 each on average; Br2's p orbital along the axis of Vzz holds 1.80 electrons, and the two across it 1.82 each on average. These counts move charge from anions to cations, so they compare only between sites with like neighbours, and to about 0.03 electron. In our tests an imbalance of under 0.2 electron followed the gradient poorly.", "Where the asymmetry is near 1, Vzz's sign and axis say little."]}, "run_times": {"this_property": ["r²SCAN+rVV10 single point with electric field gradients (6 atoms, 200 k-points): 17 s on 4 vCPUs (Intel Xeon).", "r²SCAN+rVV10 single point (6 atoms, 200 k-points): 25 s on 4 vCPUs (Intel Xeon).", "Together these used 2.8 vCPU-minutes."]}}